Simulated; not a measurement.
{"formula": "MnAl12", "space_group": "Im-3", "property": "dilute substitutional solute", "of": {"solute": "Si"}, "method": {"name": "r²SCAN supercell, relaxed in a fixed cell and corrected for its strain", "program": "dft", "known_error": "In pure non-magnetic metals, plain r²SCAN missed 22 measured heats of solution by 0.13 eV on average and up to 0.5, 32 changes of volume by 0.6 Å³ and up to 3.8, with transition metals' the worst, and 18 bindings with a vacancy by 0.07 eV and up to 0.2, and all three heats at saturation were 0.3 to 0.7 eV too high; no compound was checked; no magnet was checked in this functional."}, "notes": ["One atom of Si took the place of one of Al or Mn in an antiferromagnetic supercell of 52 atoms that repeats every 10.5 Å, and the atoms were relaxed in the fixed cell. Each of two unlike sites was calculated.", "The remaining notes are on the crystal's structure and ground state.", "r²SCAN can give a metal moments that are too large, or that the real one lacks, and can choose the wrong order."], "structure": {"cell": {"a": 7.457}, "sites": [["Mn", "2a", 0, 0, 0], ["Al", "24g", 0, 0.1868, 0.3042]], "relaxed_in": "r²SCAN", "starting_structure": "a calculated one from the Materials Project"}, "values": {"replaces": "Al", "heat_of_solution_from_its_element_eV": 0.32, "chemical_potential_of_the_replaced_atom_for_that_heat_from_its_element_eV": 0.0, "heat_of_solution_at_saturation_eV": 0.59, "change_of_volume_Å3_per_solute_atom": -2.7}, "ground_state": {"method": "r²SCAN", "program": "dft", "energy_above_hull_meV_per_atom": 3, "magnetic_order": "antiferromagnetic"}, "notes_on_the_results": {"notes": ["Its heat of solution on Al is 0.32 eV, counted from Si (space group Fd-3m). That is for the growth of the host that favours the solute most, with a chemical potential, counted from the element at 0 K, of 0.00 eV for Al, in equilibrium with elemental Al. The heat would be 2.07 eV on Mn, in the growth that favours each. At saturation the heat on Al is 0.59 eV, with chemical potentials, counted from the elements at 0 K, of −0.27 eV for Si and 0.00 eV for Al, in equilibrium with solid Mn₃Al₁₀ from the Materials Project and solid Mn₃Al₉Si from the Materials Project. The higher the heat at saturation, the less dissolves.", "With the Si on Al, relaxing moves the nearest atoms: 1 Mn by 0.06 Å inwards; 10 Al by 0.01 Å inwards on average. The Si ends 0.10 Å off the site, and as nearest neighbours has 1 Mn at 2.56 Å and 10 Al at 2.69 to 3.03 Å. By the cell's stress and the host's bulk modulus, each atom of Si would shrink the crystal by 2.7 Å³, or 17% of a mean atom's volume. The Si has next to no moment.", "On Mn the Si would change the volume by +9.0 Å³, and has 12 Al at 2.75 Å.", "No site between the atoms was calculated. Each cell was relaxed again after the Si had been pushed 0.3 Å off its place, so that no symmetry could hold it. That gained no more than 0.02 eV. A lower form may still have been missed. Zero-point motion and the entropy of vibrations are left out."]}, "run_times": {"this_property": ["Choice of a supercell: 2 s on 16 vCPUs (AMD EPYC).", "r²SCAN single point (26 atoms, 432 k-points, spin-polarised): 8 s on 16 vCPUs (AMD EPYC).", "r²SCAN single point, 4 runs (spin-polarised): from 10 s (26 atoms, 432 k-points) to 3.6 min (52 atoms, 6×6×6 k-mesh) on 16 vCPUs (AMD EPYC), summing to 4.6 min.", "r²SCAN relaxation in a fixed cell, 6 runs (52 atoms, 3×3×3 k-mesh, spin-polarised): from 15 s (4 steps) to 73 s (5 steps) on 16 vCPUs (AMD EPYC), summing to 4.6 min.", "Together these used 2.5 vCPU-hours.", "Its runs, timed or not, include those on the perfect crystal, but not any shared ones behind its elements' energies and its competing phases."]}}